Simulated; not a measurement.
{"formula": "AgScSi2O6", "space_group": "C2/c", "property": "lattice thermal conductivity", "of": {"temperature_K": 600}, "method": {"name": "the phonons' Boltzmann equation with three-phonon, four-phonon and isotope scattering, and wave-like tunnelling between branches, on forces from r²SCAN", "program": "The DFT code, phono3py 4.13 and FourPhonon 1.3, with our own scripts for the force constants", "known_error": "In our test of r²SCAN near 300 K on 7 crystals with such strongly damped phonons, it was typically a factor of 1.4 from the measured value, and mostly too low."}, "notes": ["The crystal is taken as perfectly ordered, and any mixing of its elements on one kind of site, as in a solid solution, would usually lower the conductivity, and greatly if their masses differ widely.", "The conductivity is a mean over directions, for the perfect lattice as it is at 0 K, whether or not that survives to this temperature.", "The force constants were fitted to the forces in 70 randomly displaced supercells, with Born charges found by perturbation theory with r²SCAN.", "The strongest bonds set the cubic forces' share, which says little of a loosely held atom.", "The carriers' medians are weighted by the heat that each mode carries, and that of the free path needn't be the product of the other two. These medians follow whichever modes still carry the heat, so more scattering can raise them.", "Branches are counted from the lowest at each wavevector.", "The phonons' mesh has 350 wavevectors, and a listed mode's share of the heat is that of all its equivalent wavevectors together. The modes nearest Γ also stand for the longer waves that the mesh misses, so their shares, and those of the lowest frequencies, depend on the mesh. The four-phonon rates are sampled at random, so the lifetime and share of a mode that is scattered mostly that way can be far off.", "Tunnelling between branches is in the conductivity, and is left out of the shares of the heat and of the medians.", "Wavevectors q are in the reciprocal axes of the conventional cell.", "The remaining notes are on the crystal's structure and ground state.", "r²SCAN puts Cu's and Ag's filled d levels too high, so such a compound's gap is typically 0.8 to 1.5 eV too narrow, and can close."], "caution": "Some of these results are doubtful; see the notes after them.", "values": {"conductivity_W_per_m_K": 2.0, "conductivity_by_axis_W_per_m_K": {"a": 1.6, "b": 1.5, "c": 2.9}, "principal_conductivities_W_per_m_K": [1.5, 1.6, 3.0], "isotopically_pure_conductivity_W_per_m_K": 2.0, "conductivity_in_100_nm_grains_W_per_m_K": 1.9, "conductivity_by_axis_within_one_100_nm_grain_W_per_m_K": {"a": 1.6, "b": 1.4, "c": 2.9}, "frequency_below_which_heat_is_carried_in_100_nm_grains_cm-1": {"50%": 184, "90%": 661}, "percent_of_heat_by_the_lowest_three_branches_in_100_nm_grains": 24, "lattice_thermal_diffusivity_mm2_per_s": 0.64, "isochoric_heat_capacity_MJ_per_m3_K": 3.12, "heat_carriers": {"median_free_path_nm": 1.2, "median_speed_km_per_s": 2.3, "median_lifetime_ps": 0.51, "percent_of_heat_capacity_that_carries_half_the_heat": 7.2}, "frequency_below_which_heat_is_carried_cm-1": {"50%": 167, "90%": 647}, "percent_of_heat_by_frequency_cm-1": {"0 to 100": 36, "100 to 200": 19, "200 to 300": 15, "300 to 400": 7, "400 to 500": 7, "500 to 600": 5, "600 to 700": 4, "700 to 800": 1, "800 to 900": 1, "900 to 1000": 3, "over 1000": 3}, "percent_of_heat_by_branch": {"1": 8, "2": 8, "3": 11, "4": 6, "5": 2, "6": 1, "7 to 60": 64}, "modes_that_carry_the_most_heat": [{"branch": 1, "at": "q = (1/5, 0, 0)", "equivalent_wavevectors": 2, "frequency_cm-1": 24, "speed_km_per_s": 3.7, "lifetime_ps": 13, "percent_of_heat": 2.2}, {"branch": 2, "at": "q = (1/5, 1/5, 0)", "equivalent_wavevectors": 4, "frequency_cm-1": 32, "speed_km_per_s": 3.0, "lifetime_ps": 10, "percent_of_heat": 2.2}, {"branch": 2, "at": "q = (1/5, 0, 0)", "equivalent_wavevectors": 2, "frequency_cm-1": 26, "speed_km_per_s": 3.5, "lifetime_ps": 10, "percent_of_heat": 1.6}, {"branch": 1, "at": "q = (0, 0, 1/7)", "equivalent_wavevectors": 2, "frequency_cm-1": 27, "speed_km_per_s": 2.4, "lifetime_ps": 14, "percent_of_heat": 1.5}, {"branch": 2, "at": "q = (0, 1/5, 0)", "equivalent_wavevectors": 2, "frequency_cm-1": 28, "speed_km_per_s": 3.3, "lifetime_ps": 8.1, "percent_of_heat": 1.2}, {"branch": 3, "at": "q = (1/5, 1/5, −1/7)", "equivalent_wavevectors": 4, "frequency_cm-1": 47, "speed_km_per_s": 3.1, "lifetime_ps": 4.3, "percent_of_heat": 1.0}, {"branch": 1, "at": "q = (0, 1/5, 0)", "equivalent_wavevectors": 2, "frequency_cm-1": 21, "speed_km_per_s": 2.3, "lifetime_ps": 12, "percent_of_heat": 0.9}, {"branch": 2, "at": "q = (1/5, 0, −1/7)", "equivalent_wavevectors": 2, "frequency_cm-1": 39, "speed_km_per_s": 3.4, "lifetime_ps": 4.6, "percent_of_heat": 0.9}], "heat_capacity_weighted_anharmonic_linewidth_percent_of_frequency": 4.6, "cubic_forces_at_classical_thermal_displacements_percent_of_harmonic": 20, "four_phonon_percent_of_heat_carrying_phonons_scattering": 26, "tunnelling_percent_of_conductivity": 38}, "structure": {"cell": {"a": 9.918, "b": 9.191, "c": 5.36, "beta": 106.77}, "sites": [["Ag", "4e", 0, 0.2037, 0.25], ["Sc", "4e", 0, 0.6081, 0.25], ["Si", "8f", 0.2095, 0.0848, 0.7636], ["O", "8f", 0.1195, 0.4293, 0.1404], ["O", "8f", 0.1447, 0.2454, 0.7072], ["O", "8f", 0.1505, 0.0075, 0.989]], "relaxed_in": "r²SCAN", "starting_structure": "a guess, made by putting other elements into another crystal's structure, and relaxing or resizing it with learned potentials"}, "ground_state": {"method": "r²SCAN", "program": "dft", "energy_above_hull_meV_per_atom": 6, "magnetic_order": "none"}, "notes_on_the_results": {"notes": ["The direction of the lowest principal value lies along b.", "The conductivity would be 29% higher without four-phonon scattering, and unchanged in the relaxation-time approximation.", "Our own correction for the longest sound waves, which phono3py's mesh samples poorly, gives 4% of the conductivity.", "The grains' walls are taken to scatter every phonon. The conductivity in grains includes 0.76 W/(m K) of tunnelling, which was calculated again with the walls' scattering added to the modes' widths. The values by axis within one grain include tunnelling.", "Tunnelling isn't calculated again for the mean values without four-phonon scattering and with one isotope of each element, but is held at 0.76 W/(m K).", "By the fitted force constants, the lowest optical mode at Γ is 44 cm⁻¹, moving the atoms mostly along a, with 96% of its kinetic energy on Ag; and the lowest mode of the waves that double the cell, at q = (1/2, 1/2, 0), is 40 cm⁻¹, moving the atoms mostly along a, with 88% of its kinetic energy on Ag. A mode can be low because its atoms are heavy, so these shares needn't show which atom is held most loosely.", "At 600 K its phonons are strongly damped. Heat then also shifts their frequencies, which is left out, and can change the value by a third or more.", "A separate calculation of its harmonic spectrum, by frozen waves, found no imaginary mode at its own wavevectors."]}, "run_times": {"this_property": ["Drawing of randomly displaced supercells: 3 s on 4 vCPUs (AMD EPYC).", "r²SCAN single point, 68 runs: from 7 s (60 atoms, 2×2×2 k-mesh) to 21 s (100 atoms, 6 k-points) on 16 vCPUs, summing to 15 min.", "r²SCAN single point, 6 runs: from 19 s (60 atoms, 6 k-points) to 21 s (100 atoms, 2 k-points) on 4 vCPUs (AMD EPYC), summing to 2.0 min.", "r²SCAN DFPT permittivity and Born charges with their ground state (20 atoms, 45 k-points, further k-points of its own for the field's response): 25 s on 16 vCPUs (AMD EPYC).", "phono3py and FourPhonon, phonon Boltzmann transport with three-phonon scattering and randomly sampled four-phonon processes, after a fit of force constants to given forces (20 atoms, 350 three-phonon q-points): 5.2 min on 16 vCPUs (AMD EPYC).", "Together these used 5.6 vCPU-hours."]}}